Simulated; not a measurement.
{"formula": "BaSrTi2O6", "space_group": "Fm-3m", "property": "an insulator's quasiparticle gap, as photoemission measures it", "method": {"name": "G₀W₀, starting from the crystal as relaxed in r²SCAN", "program": "dft", "settings": {"start": "r²SCAN"}, "as_run": ["G₀W₀ from r²SCAN, by the DFT code, on the structure that r²SCAN relaxed in the DFT code, with the screening's full dependence on frequency and without spin–orbit coupling or phonons."], "by_quantity": ["band gap, least direct gap: G₀W₀ from r²SCAN"], "in_general": "One step of many-body perturbation theory corrects a starting functional's band edges for screened exchange and correlation. Excitons, phonons and spin–orbit coupling, which usually lower absorption edges, are left out. Started from r²SCAN it averaged 0.1 eV above 24 simple solids' measured gaps, and started from HSE06 0.3, scattering by 0.2. Those tests extrapolated the basis, where this calculation takes the DFT code's correction for it, and their errors needn't hold where compact d or f levels form a band edge. The DFT code calculates the quasiparticle levels. Our own scripts extrapolate them in k-points, apply the DFT code's correction for the incomplete basis, interpolate the corrections onto the crystal's denser bands, and for heavy atoms may estimate spin–orbit coupling from its effect in r²SCAN.", "caveats": ["The real crystal has Ba and Sr at random. This is an ordered cubic model of it, in which they alternate."]}, "notes": ["G₀W₀ from r²SCAN, by the DFT code, on the structure that r²SCAN relaxed in the DFT code, with the screening's full dependence on frequency and without spin–orbit coupling or phonons."], "caution": "Some of these results are doubtful; see the notes after them.", "values": {"band_gap_by_G₀W₀_from_r²SCAN_in_eV": 3.31, "least_direct_gap_by_G₀W₀_from_r²SCAN_in_eV": 3.31, "excess_of_the_least_direct_gap_over_the_band_gap_by_G₀W₀_from_r²SCAN_in_eV": 0}, "structure": {"cell": {"a": 7.905}, "sites": [["Ba", "4a", 0, 0, 0], ["Sr", "4b", 0.5, 0.5, 0.5], ["Ti", "8c", 0.25, 0.25, 0.25], ["O", "24d", 0, 0.25, 0.25]], "relaxed_in": "r²SCAN", "starting_structure": "a guess, made by putting Sr on some of the Ba sites of a supercell of BaTiO3"}, "notes_on_the_results": {"notes": ["Band gap by G₀W₀: 3.31 eV, direct, at Γ. Other k-points, in another valley or along a flat band, lie so near an edge in energy that whether the gap is direct is too close to tell. Taken at face value, the valence band is 0.02 eV lower at a point near k = (0.33, 0, 0) than at Γ, and the conduction band is 0.04 eV higher at a point near k = (0.33, 0, 0) than at Γ. Here k is in the reciprocal axes of the conventional cell.", "In r²SCAN, G₀W₀'s two edge states lie 2.21 eV apart. With bare exact exchange in place of r²SCAN's exchange and correlation they would lie 14.3 eV apart, so screening takes back 11.0 eV. The quasiparticles' weights Z are 0.73 at the top and 0.74 at the bottom.", "Convergence: 64 k-points, with the screening and the empty bands cut off at 100 eV, give an unconverged 3.31 eV between the final edge states. Extrapolating the mesh, from 16 and 64 points, changes that by +0.02 eV. The DFT code's own correction for the incomplete basis, taken from two further runs on that finer mesh, one without it and one with it and with the program's own choice of bands and screening cutoff, changes those states' separation by −0.02 eV. The numerical error is about ±0.25 eV, mostly from the basis. That error's share from the basis isn't measured for this crystal, but is taken as 40% of the correction, and at least 0.25 eV.", "The compact d levels of Ti converge very slowly with the basis in GW, so where they form a band edge, the gap rests on the DFT code's correction for that basis, and may be off by a few tenths of an eV. But its accuracy isn't established for Ti, where the error may be larger. Spin–orbit coupling changes r²SCAN's gap by under 0.02 eV."], "on_the_method": {"caveats": ["The compact d levels of Ti converge very slowly with the basis in GW, so where they form a band edge, the gap rests on the DFT code's correction for that basis, and may be off by a few tenths of an eV. But its accuracy isn't established for Ti, where the error may be larger.", "The numerical error is about ±0.25 eV, mostly from the basis. That error's share from the basis isn't measured for this crystal, but is taken as 40% of the correction, and at least 0.25 eV."], "uncertainty_of_the_calculation": {"band gap": "0.25 eV"}}}, "run_times": {"this_calculation": ["G₀W₀@r²SCAN quasiparticle energies with their ground state, 2 runs (10 atoms, 320 bands, 100 eV screening cutoff): 16 s (16 k-points) and 37 s (4×4×4 k-mesh) on 4 vCPUs (Intel Xeon).", "G₀W₀@r²SCAN quasiparticle energies without the basis correction, with their ground state (10 atoms, 4×4×4 k-mesh, 320 bands, 100 eV screening cutoff): 82 s on 4 vCPUs (Intel Xeon).", "G₀W₀@r²SCAN quasiparticle energies with the basis correction, with their ground state (10 atoms, 4×4×4 k-mesh, 232 bands, 100 eV screening cutoff): 92 s on 4 vCPUs (Intel Xeon).", "r²SCAN single point with band energies (10 atoms, 4×4×4 k-mesh, bands at 3 k-points): 15 s on 4 vCPUs (Intel Xeon).", "r²SCAN+SOC single point with band energies (10 atoms, 4×4×4 k-mesh, with a search for the band edges over many further k-points): 6 s on 16 vCPUs (Intel Xeon).", "Together these used 18 vCPU-minutes."]}}